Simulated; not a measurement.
{"molecule": "Mo(O)MeCl", "what": "The cross section and rate for the ionisation of chloro(methyl)oxomolybdenum by electrons, with its polarisability, in the gas", "formula": "CH3ClMoO", "ligands": {"Me": "methyl"}, "about": "Each species is calculated as one molecule in vacuum, in its lowest form found. Molecules are chosen to fill series, and some have never been made.", "series": ["The ions of MoOClX, in the gas", "The ions of MoOₙMeCl, in the gas"], "method": {"structure": "The lowest form found of the neutral, a triplet, from starts that the learned potential OrbMol-v2 proposed. It was relaxed in ωB97X-D3(BJ), in PySCF.", "cross_section": "The binary-encounter-Bethe (BEB) model of Kim and Rudd (Phys. Rev. A 50, 3954), a formula with no fitted constant, on the binding and kinetic energies of Hartree–Fock orbitals from PySCF 2.15.1. Those are in def2-TZVP. The level with the largest share (77%) of the orbital that ωB97X-D3(BJ)'s ion lacks is moved to ωB97M-V's vertical ionisation energy, as is any that lies above that, and the others keep Hartree–Fock's energies, which are often too deep. The rates depend strongly on those levels, so they're rougher than the peak. It's the total over all the ions that a collision gives, but leaves out excitation followed by autoionisation. Orbitals of like energies are listed together. Atoms beyond Ne have that basis uncontracted, and SBKJC core potentials, after Huo and Kim (Chem. Phys. Lett. 319, 576). Ionisation from those cores is left out.", "on_G₀W₀'s_levels": "The same sum, on ωB97X-D3(BJ)'s orbitals in that basis, with their binding energies from PySCF's G₀W₀ (density-fitted, by analytic continuation), and with no level moved. Each estimates a band of the photoelectron spectrum, without spin–orbit coupling, though beyond about 20 eV a real band often breaks up into satellites. Levels that DFT puts deeper than 40 eV only keep DFT's energies, and are marked so. A level's make-up is Löwdin's, in the free atoms' orbitals. Each spin has levels of its own, which only roughly stand for the ion's multiplets.", "dipole_and_polarisability": "ωB97M-V without its VV10 term, in PySCF, with all electrons in x2c-TZVPPall and diffuse functions. The polarisability is the electronic part alone, from the dipole in small static fields."}, "checks_against_measurements": ["On 1 measured peak cross section of a transition metal's compound, BEB on Hartree–Fock's levels is off by 0.30 Å² (2.0%), but that is too few to judge. BEB on G₀W₀'s levels is off by 9.7%.", "The rates, and the cross sections away from the peak, aren't checked.", "On 23 measured first photoelectron bands of transition metals' compounds (mostly closed shells), G₀W₀ is off by a mean of 0.25 eV (2.6%) and at most 0.7 eV, which passes the limit of 5% that was set beforehand. Their deeper levels aren't checked.", "On 16 measured polarisabilities (of hydrides, halides, three metallocenes and OsO4), ωB97M-V is off by a mean of 0.31 Å³ (3.6%), which passes the limit of 6% that was set beforehand, as do its trends. It had no case like this one, so this counts as unchecked."], "vertical_ionisation_energy_eV": {"ωB97M-V": 9.23, "PBE0-D3(BJ)": 9.2, "r²SCAN-D4": 9.04, "B2GP-PLYP-D3(BJ)": 9.12, "CCSD(T)": 9.22}, "Hartree–Fock_orbitals_[binding_eV,kinetic_eV,electrons]": [[10.7, 36.7, 1, "moved to the ionisation energy"], [11.4, 43.1, 1], [11.8, 34.6, 1], [12.0, 38.8, 1], [12.7, 22.6, 1], [12.7, 25.8, 1], [12.7, 30.3, 1], [13.4, 43.3, 1], [13.9, 28.5, 1], [14.2, 37.1, 2], [14.7, 42.9, 1], [15.2, 34.1, 1], [15.3, 25.7, 1], [15.8, 28.5, 1], [15.9, 35.4, 1], [16.3, 51.0, 1], [16.3, 58.1, 2], [16.4, 62.7, 1], [25.4, 33.6, 2], [29.1, 16.0, 2], [33.1, 81.3, 1], [35.1, 85.4, 1], [50.0, 51.0, 2], [53.1, 49.7, 1], [55.2, 49.8, 3], [82.7, 33.1, 1], [86.0, 32.7, 1], [305.2, 435.9, 2], [560.9, 794.6, 2]], "BEB_cross_section_Å²": {"10 eV": 0.0561, "12 eV": 0.241, "15 eV": 1.22, "20 eV": 3.83, "30 eV": 7.46, "50 eV": 10.5, "70 eV": 11.3, "100 eV": 11.1, "200 eV": 9.03, "500 eV": 5.39, "1000 eV": 3.29}, "its_peak": {"eV": 78, "Å²": 11.3}, "BEB_rate_coefficient_for_Maxwellian_electrons_m³_per_s": {"kT = 2 eV": {"value": 2e-16, "with_the_methods'_highest_and_lowest_ionisation_energies": [2e-16, 2.1e-16]}, "kT = 3 eV": {"value": 1.8e-15, "with_the_methods'_highest_and_lowest_ionisation_energies": [1.8e-15, 1.9e-15]}, "kT = 5 eV": {"value": 1.3e-14, "with_the_methods'_highest_and_lowest_ionisation_energies": [1.3e-14, 1.3e-14]}, "kT = 10 eV": {"value": 7.4e-14, "with_the_methods'_highest_and_lowest_ionisation_energies": [7.4e-14, 7.4e-14]}}, "on_G₀W₀'s_levels": {"G₀W₀_levels_[binding_eV,kinetic_eV,electrons,make-up]": [[9.3, 50.9, 1, "70% Mo 4d, 22% Cl 3p"], [9.4, 40.9, 1, "54% Mo 4d"], [10.7, 37.4, 1, "58% C 2p"], [10.9, 39.5, 1, "42% C 2p, 20% Cl 3p"], [11.9, 24.0, 1, "90% Cl 3p"], [11.9, 30.2, 2, "82% Cl 3p"], [12.3, 28.8, 1, "71% Cl 3p"], [12.9, 32.0, 2, "60% Cl 3p"], [13.7, 48.0, 4, "46% O 2p"], [14.3, 32.8, 1, "43% C 2p, 27% H 1s"], [14.3, 54.8, 2, "50% O 2p, 24% Mo 4d"], [14.6, 29.2, 1, "48% C 2p, 30% H 1s"], [14.6, 38.6, 1, "29% C 2p, 27% O 2p"], [14.7, 38.4, 1, "26% O 2p, 25% C 2p"], [22.2, 34.4, 2, "52% C 2s, 41% H 1s"], [24.5, 16.3, 2, "91% Cl 3s"], [28.4, 84.7, 2, "80% O 2s"], [45.8, 50.7, 2, "98% Mo 4p", "DFT's"], [48.0, 49.9, 4, "96% Mo 4p", "DFT's"], [74.3, 33.1, 2, "96% Mo 4s", "DFT's"], [279.4, 435.5, 2, "99% C 1s", "DFT's"], [524.3, 793.8, 2, "100% O 1s", "DFT's"]], "BEB_cross_section_Å²": {"10 eV": 0.0779, "12 eV": 0.461, "15 eV": 1.99, "20 eV": 5.11, "30 eV": 9.17, "50 eV": 12.4, "70 eV": 13.1, "100 eV": 12.8, "200 eV": 10.3, "500 eV": 6.09, "1000 eV": 3.7}, "its_peak": {"eV": 75, "Å²": 13.2}, "BEB_rate_coefficient_for_Maxwellian_electrons_m³_per_s": {"kT = 2 eV": 3.2e-16, "kT = 3 eV": 2.7e-15, "kT = 5 eV": 1.8e-14, "kT = 10 eV": 9.3e-14}, "agreement": "Its first level, at 9.35 eV, is 1% above ωB97M-V's vertical ionisation energy without its spin–orbit shift. Its peak is 16% above that on Hartree–Fock's levels, and its rate at kT = 3 eV is 47% above theirs."}, "in_ωB97M-V": {"dipole_moment_D": 1.62, "mean_polarisability_Å³": 10.5}, "atoms_in_ωB97X-D3(BJ)_Å": "Mo 0.000 0.000 0.000; O 0.729 -0.380 -1.429; C 0.337 1.971 0.681; H -0.615 2.504 0.785; H 0.972 2.526 -0.014; H 0.826 1.955 1.662; Cl -1.312 -1.349 1.297", "run_times": ["ωB97X-D3(BJ) relaxations of a neutral species, with its vibrations, and its single points in four functionals and with spin–orbit coupling, and its ions at that structure, its Hartree–Fock orbitals and its dipole in small fields, in PySCF (7 atoms): 979 s on 4 vCPUs (AMD EPYC).", "ωB97X-D3(BJ) single points of a neutral and its cation, with the neutral's Hartree–Fock orbitals and G0W0 levels, in PySCF (7 atoms): 94 s on 4 vCPUs (Intel Xeon)."]}